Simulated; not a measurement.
{"formula": "Ti2AlO", "space_group": "P6_3/mmc", "property": "dilute substitutional solute", "of": {"solute": "Si"}, "method": {"name": "r²SCAN supercell, relaxed in a fixed cell and corrected for its strain", "program": "dft", "known_error": "In pure non-magnetic metals, plain r²SCAN missed 22 measured heats of solution by 0.13 eV on average and up to 0.5, 32 changes of volume by 0.6 Å³ and up to 3.8, with transition metals' the worst, and 18 bindings with a vacancy by 0.07 eV and up to 0.2, and all three heats at saturation were 0.3 to 0.7 eV too high; no compound was checked."}, "notes": ["One atom of Si took the place of one of Al or Ti or O in a supercell of 96 atoms that repeats every 10.0 Å, and the atoms were relaxed in the fixed cell. Each of three unlike sites was calculated."], "values": {"replaces": "Al", "heat_of_solution_from_its_element_eV": -1.05, "chemical_potential_of_the_replaced_atom_for_that_heat_from_its_element_eV": -0.72, "heat_of_solution_at_saturation_eV": 0.52, "change_of_volume_Å3_per_solute_atom": -3.7}, "structure": {"cell": {"a": 2.892, "c": 14.132}, "sites": [["Ti", "4f", "1/3", "2/3", 0.5937], ["Al", "2c", "1/3", "2/3", 0.25], ["O", "2a", 0, 0, 0]], "relaxed_in": "r²SCAN", "starting_structure": "a calculated one, made by putting other elements into a structure from the Materials Project or the Crystallography Open Database and relaxing it with the learned potential PET-OMat"}, "ground_state": {"method": "r²SCAN", "program": "dft", "energy_above_hull_meV_per_atom": 64, "magnetic_order": "none"}, "notes_on_the_results": {"notes": ["Its heat of solution on Al is −1.05 eV, counted from Si (space group Fd-3m), so dissolving it gives off heat. By these energies the host lies above a mixture of other phases, and so can't grow in equilibrium. The conditions that those would set stand in for its growth, and of them the one that favours the solute most is taken, with a chemical potential, counted from the element at 0 K, of −0.72 eV for Al, in equilibrium with solid TiO from the Materials Project, solid Ti₃Al₂O from Alexandria and solid Ti₂O from the Materials Project. The heat would be 1.25 eV on Ti and 2.13 eV on O, in the growth that favours each. So those differences needn't be site preferences. The Si prefers the site of Al to that of Ti by 2.45 eV where the host is grown poorest in Al or O, and the site of Al to that of Ti by 2.15 eV where it is poorest in Ti. At saturation the heat on Al is 0.52 eV, with chemical potentials, counted from the elements at 0 K, of −1.43 eV for Si and −0.57 eV for Al, in equilibrium with solid TiO from the Materials Project, solid Ti₃Al₂O from Alexandria, solid Al₂O₃ from the Materials Project and solid Ti₅Si₃O (structure by analogy). That heat depends on how stable solid Ti₃Al₂O and solid Ti₅Si₃O really are, for which only a predicted structure was used. The higher the heat at saturation, the less dissolves. The host lies 64 meV per atom above its competing phases of other formulas, and is taken as level with them for the chemical potentials, which is a convention: setting them by the host and some of those phases could move a heat by many times that much.", "With the Si on Al, relaxing moves the nearest atoms: 6 Ti by 0.06 Å inwards; 6 Al by 0.02 Å outwards. The Si stays on the site, and as nearest neighbours has 6 Ti at 2.71 Å and 6 Al at 2.91 Å. By the cell's stress and the host's bulk modulus, each atom of Si would shrink the crystal by 3.7 Å³, or 29% of a mean atom's volume. This state has no moments, and no run started with one on the solute.", "On Ti the Si would change the volume by +2.9 Å³, ends 0.70 Å off the site, and has 3 Al at 2.47 Å, 3 O at 2.83 Å and 6 Ti at 2.89 Å. On O it would change the volume by +17.7 Å³, and has 6 Ti at 2.28 Å.", "No site between the atoms was calculated. Each cell was relaxed again after the Si had been pushed 0.3 Å off its place, so that no symmetry could hold it. That gained no more than 0.02 eV. A lower form may still have been missed. Zero-point motion and the entropy of vibrations are left out."]}, "run_times": {"this_property": ["Choice of a supercell: 2 s on 16 vCPUs (Intel Xeon).", "r²SCAN single point, 3 runs (8 atoms, 1,728 k-points): 15 to 36 s each on 4 vCPUs (Intel Xeon), summing to 87 s.", "r²SCAN single point, 6 runs (96 atoms): from 26 s (18 k-points, spin-polarised) to 95 s (144 k-points) on 16 vCPUs (AMD EPYC), summing to 6.3 min.", "r²SCAN relaxation in a fixed cell, 9 runs (96 atoms, 18 k-points): from 17 s (4 steps) to 89 s (5 steps) on 16 vCPUs, summing to 8.1 min.", "Together these used 3.9 vCPU-hours.", "Its runs, timed or not, include those on the perfect crystal, but not any shared ones behind its elements' energies and its competing phases."]}}